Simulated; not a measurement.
{"formula": "Y6MnS8", "space_group": "Fm-3m", "property": "altermagnetism and spin splitting", "method": {"name": "r²SCAN", "program": "dft", "known_error": "Its classing of a given order agreed with a second analysis for all 137 antiferromagnets in our tests, so it is as sure as the calculated order and structure."}, "notes": ["These values belong to the calculated collinear order, which may well not be the real one, and another order would have others.", "The remaining notes are on the crystal's structure and ground state.", "Without a U, r²SCAN can turn an insulating sulfide or selenide with moments into a metal, as r²SCAN did GaV₄S₈ in our tests, though most such metals had no gap in HSE06 either.", "r²SCAN can give a metal moments that are too large, or that the real one lacks, and can choose the wrong order."], "caution": "The crystal's structure or ground state is in some doubt; see the notes after the results.", "structure": {"cell": {"a": 10.982}, "sites": [["Y", "24d", 0, 0.25, 0.25], ["Mn", "4a", 0, 0, 0], ["S", "8c", 0.25, 0.25, 0.25], ["S", "24e", 0.2414, 0, 0]], "relaxed_in": "r²SCAN", "starting_structure": "a calculated one from the Alexandria database"}, "values": {"is_altermagnet": false, "largest_spin_moment_within_a_sphere_μB": 4.38}, "ground_state": {"method": "r²SCAN", "program": "dft", "energy_above_hull_meV_per_atom": 44, "magnetic_order": "antiferromagnetic", "kind_of_order_is_decided_in_this_method": false}, "notes_on_the_results": {"notes": ["In the calculated order, spins are opposed in 2/3 of the Mn–Mn pairs at 7.77 Å and in none at 10.98 Å. The real crystal's pattern can be another.", "It isn't an altermagnet, since a translation takes one spin's atoms to the other's, which makes the two spins' bands the same at every k-point. None of the orders that were searched is one.", "The remaining notes are on the crystal's structure and ground state.", "The magnetic order is undecided, since the lowest states are too close to rank with confidence."]}}